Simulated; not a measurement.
{"formula": "Cr2O3", "space_group": "Pbcn", "property": "a calculation that gave no result", "of": {"calculation": "magnetocrystalline anisotropy", "settings": {"functional": "r2SCAN", "self-consistent": false}}, "method": {"name": "magnetocrystalline anisotropy, for the crystal as relaxed in r²SCAN+U (U = 1 eV on Cr)", "program": "dft"}, "notes": ["The remaining notes are on the crystal's structure and ground state.", "In our tests on oxides, the gap in r²SCAN with a U missed measured ones by 0.5 eV on average, and was about as often too wide as too narrow.", "r²SCAN+U can choose the wrong magnetic order, or give one to a crystal that really has none."], "structure": {"cell": {"a": 7.188, "b": 5.031, "c": 5.207}, "sites": [["Cr", "8d", 0.1048, 0.2497, 0.0355], ["O", "4c", 0, 0.5524, 0.25], ["O", "8d", 0.152, 0.1083, 0.3952]], "relaxed_in": "r²SCAN+U (U = 1 eV on Cr)", "starting_structure": "a calculated one from the Alexandria database"}, "ground_state": {"method": "r²SCAN+U", "program": "dft", "energy_above_hull_meV_per_atom": 50, "magnetic_order": "antiferromagnetic"}, "notes_on_the_results": {"notes": ["The anisotropy is not settled, since the spins' response to spin–orbit coupling comes out unstable. An unstable response may be the method's fault, or the calculated collinear order may be no minimum.", "The remaining notes are on the crystal's structure and ground state.", "The crystal lies 50 meV per atom above another structure of this formula, a measured one (COD 9015000) in space group R-3c."]}, "run_times": {"this_calculation": ["r²SCAN single point with force-theorem magnetic anisotropy, stopped by an error, 3 runs (20 atoms, 64 k-points, spin-polarised): 45 to 73 s each on 16 vCPUs (AMD EPYC), summing to 2.8 min."]}}